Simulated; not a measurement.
{"fragment": "AlH(CH3)", "formula": "AlCH4", "covered_by": "I*, 8 in the cell, or 5.7 a nm²", "face": "Al₃Ta(110)", "about": "Part of a network of reactions for the thermal atomic layer deposition of Al3Ta on itself. The slab was cut from the crystal at rev-vdW-DF2's lattice (a = 3.846, c = 8.550 Å), and is 8.1 Å thick, with its lowest 57% of atoms held and Al outermost. In rev-vdW-DF2 it had the lowest surface energy of 23 endings of 9 low-index faces that aren't polar, each in its smallest cell, at chemical potentials midway between those of the film's equilibria with its two neighbouring solids. In rev-vdW-DF2's tests of this slab with Cl, CO and an adatom, a finer k-mesh than the energies' moved an energy of adsorption by up to 0.01 eV (0.7%), a wider cell (where the site was the same) by 0.01 eV (0.6%), and more held layers by 0.04 eV (2.3%), where the percentages are of those energies' mean size.", "method": "Plane-wave PAW DFT in our DFT code. rev-vdW-DF2 made the structures and vibrations, from starts that learned potentials proposed, and r²SCAN+rVV10, optB88-vdW and RPBE are single points on those structures. optB88-vdW is close kin to rev-vdW-DF2, so their agreement shows little. RPBE has no dispersion, so it binds large fragments too weakly, to the slab and to each other. A star marks what is adsorbed. Energies are electronic, with no zero-point energy unless they say so. PET-MAD ran with D3 dispersion. The slab is Al66Ta18, with its lowest 48 atoms held, in a cell of 1.40 nm² by 27.5 Å, with a dipole correction. Its k-mesh is 2×2 shifted for structures and 3×3 for energies, which are extrapolated from a Gaussian smearing of 0.2 eV. Each energy had a search for lower electronic states. rev-vdW-DF2's also tested for a magnet, and the other methods have spin only where it found one. In a bond or a structure the slab's atoms are marked (s) and the layer's (l), and z is from the slab's highest atom under the layer alone. Atoms count as bonded within 1.22 times the sum of their covalent radii plus 0.1 Å, and hollows of different stacking aren't told apart. Wavenumbers are with the slab held still, so by the reduced mass the stretch of a bond to one of its atoms is too low, by up to about half where that atom is much the lighter. The layer is held still too, so the stretch of a heavy atom's bond to one of its light atoms can be several times too low. The layer's copies are spectators, and whatever the equation names is added to them. Every structure has that same count, which stay whole on the slab but are arranged anew, and its energy is taken against the layer alone, as its own search arranged it, which needn't be the lowest way. What is added can squeeze the spectators into the rest of a small cell, which can cost more than on a wide face at this coverage. Only a metal atom that is added, bare or in a complex, may bond to spectators, and not if one of its ligands is their like. Any other bond to one counts as another species, and so as another step. Whether such a layer would form, or last at a process's temperature, isn't tested here.", "the_layer_alone_in_rev-vdW-DF2": {"copies_by_their_bonds": {"I to 2 Al": 4, "I to 2 Al and 1 Ta": 2, "I to 1 Al": 2}}, "known_errors": ["Against 9 binding energies of H, O and small molecules on Ru, Rh and Ir, derived from measurements, the mean absolute error was 0.33 eV (29% of the mean size) in rev-vdW-DF2, 0.49 (43%) in r²SCAN+rVV10, 0.33 (29%) in optB88-vdW and 0.29 (25%) in RPBE. In rev-vdW-DF2, all of them were too strong. RPBE's error is mostly that of NH₃ and two alkanes, which it binds too weakly or not at all. In rev-vdW-DF2, 7 differences between them of over 0.2 eV (0.61 on average) were 25% off, and 100% had the right sign. So rev-vdW-DF2 missed our pass mark (0.2 eV and 25%, with differences under 50% off and 85% right in sign). Trends between faces are barely tested. No measured case had a halogen, a precursor or a large ligand, or was on Mo or a compound.", "In all 26 whole reactions that were checked against tabulated enthalpies (of metal halides, carbonyls and RuO₄), all four methods put the way from the gaseous precursor to the film too far uphill, by a mean 1.6 to 1.9 eV a molecule (47% to 57% of the mean size). Their spread doesn't show this error, and how it's shared among the steps is unknown.", "That check is of clean faces. Among spectators only two values were checked, water's binding among O on Ru and CO's barrier to burning among O on Rh (with 0.44 of a layer, against the measured 0.5), and the mean absolute error was 0.18 eV (20% of the mean size) in rev-vdW-DF2, 0.33 (37%) in r²SCAN+rVV10, 0.18 (21%) in optB88-vdW and 0.27 (30%) in RPBE. These are too few for a pass.", "A lower arrangement may exist. A fragment that is no step's reactant has seldom had such a start.", "Of 161 random states and tops on covered faces, a search twice as long from another seed found one lower by over 0.1 eV for 29 (18%), by 1.12 eV at most, and only a higher one for 25. It found one for 1 of the 2 that had none.", "In 14 random cases with no spin in the narrower cells, VASP's r²SCAN+rVV10 gave the saddles' heights over their two ends within 0.008 eV of this program's on average (1.0% of their mean size), and 0.04 eV at worst."], "search": "The learned potential PET-MAD relaxed 68 starts, and then 32 changes to the lowest. Some were set aside, as it broke up (2 starts); a spectator rose out of contact with the slab (1 start). Another learned potential relaxed the lowest again. DFT relaxed 6 of the proposed structures.", "reaction": "Al(solid) + CH4(g) → AlH(CH3)*", "its_energy_eV": {"covered": {"rev-vdW-DF2": -0.21, "r²SCAN+rVV10": -0.27, "optB88-vdW": -0.29, "RPBE": 0.51, "range": "0.80 eV, 250% of their mean size (0.08 eV without RPBE)", "signs": "differ, but only by RPBE's"}, "clean": {"rev-vdW-DF2": 0.04, "r²SCAN+rVV10": 0.01, "optB88-vdW": -0.05, "RPBE": 0.38}}, "rise_from_the_clean_face_eV": {"rev-vdW-DF2": -0.25, "r²SCAN+rVV10": -0.27, "optB88-vdW": -0.24, "RPBE": 0.13, "range": "0.40 eV, 180% of their mean size (0.03 eV without RPBE)", "signs": "differ, but only by RPBE's"}, "in_rev-vdW-DF2": {"bonded": "Al to 2 Al and 1 Ta; H to 1 Al and 1 Ta; Al to a spectator's I (×2)", "bonded_on_the_clean_face": "Al to 3 Al and 1 Ta; H to 1 Al", "bonds_to_the_slab_Å": {"Al1–Al(s)": [2.74, 3.16], "Al1–Ta(s)": [2.9], "H6–Ta(s)": [1.85], "H6–Al(s)": [1.99]}, "own_bonds_Å": {"Al1–C2": 1.99, "C2–H3": 1.1, "C2–H4": 1.1, "C2–H5": 1.11, "Al1–H6": 1.89}, "bader_charge_e": 0.35, "bader_charges_e": {"Al1": 1.86, "C2": -0.76, "H3": 0.01, "H4": 0.0, "H5": 0.02, "H6": -0.79}, "work_function_eV": {"the_layer_alone": 5.06, "with_it": 4.9}, "wavenumbers_cm-1": "120 141 181 208 243 258 505 588 607 670 773 1175 1376 1384 1558 2903 2966 3008", "to_the_nearest_spectators_Å": ["Al1–I(l) 2.67", "Al1–I(l) 2.69", "H3–I(l) 3.10"], "structure_Å": "Al1 0.00 0.00 1.50; C2 -1.35 1.06 2.50; H3 -2.36 0.63 2.39; H4 -1.41 2.16 2.36; H5 -1.03 0.91 3.55; H6 1.25 -0.78 0.33; Ta(s) 0.53 -0.36 -1.33; Al(s) -0.88 1.90 -0.26; Al(s) 1.94 1.90 -0.11; Al(s) 1.80 -2.57 -0.34; I(l) -0.34 -2.41 2.60; I(l) 2.22 1.06 2.60; I(l) -4.94 2.32 2.20"}, "doubts": ["Some of these results are doubtful; see the notes after them."], "notes_on_the_results": {"doubts": ["In rev-vdW-DF2 1 of 6 starts of AlH(CH3)* didn't stay as they were. The lowest of those became Al(CH3)* + H*, 0.11 eV below the given state, which may be short-lived."]}, "run_times": ["a search for a fragment's layers with the learned potential PET-MAD (102 atoms): 1,970 s on 16 vCPUs (AMD EPYC).", "anneals by molecular dynamics, and relaxations with a learned potential, and not DFT (92 atoms): 148 s on one shared H100.", "relaxations with a learned potential, and not DFT, 2 runs (92 to 98 atoms): 1 to 2 s each on one shared H100.", "rev-vdW-DF2 relaxation of a slab in our DFT code, 11 runs (92 to 98 atoms): 85 to 558 s each on 16 vCPUs (AMD EPYC, Intel Xeon).", "rev-vdW-DF2 single point on a slab in our DFT code, with a search for lower electronic states, 5 runs (92 to 98 atoms): 44 to 568 s each on 16 vCPUs (AMD EPYC, Intel Xeon).", "a search for a fragment's poses with the learned potential PET-MAD (90 atoms): 188 s on 16 vCPUs (AMD EPYC).", "a search for a fragment's poses among spectators with the learned potential PET-MAD (98 atoms): 399 s on 16 vCPUs (Intel Xeon).", "r²SCAN+rVV10 single point on a slab in our DFT code, with a search for lower electronic states, 2 runs (92 to 98 atoms): 207 to 334 s each on 16 vCPUs (AMD EPYC, Intel Xeon).", "optB88-vdW single point on a slab in our DFT code, with a search for lower electronic states, 2 runs (92 to 98 atoms): 97 to 165 s each on 16 vCPUs (Intel Xeon).", "RPBE single point on a slab in our DFT code, with a search for lower electronic states, 2 runs (92 to 98 atoms): 43 to 93 s each on 16 vCPUs (AMD EPYC, Intel Xeon).", "rev-vdW-DF2 force constants of an adsorbate by finite differences in our DFT code (98 atoms): 492 s on 16 vCPUs (AMD EPYC)."]}